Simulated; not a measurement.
{"title": "Selective deposition: Mo(cht)(CO)₃ [tricarbonyl(cycloheptatriene)molybdenum] on a layer of the inhibitor SiMe₃(NMe₂) [(dimethylamino)trimethylsilane] on bare Mo(110)", "layer": {"each_molecule_binds_by": "SiMe₃(NMe₂) → SiC₅H₁₄N* + ½ H₂", "molecules_in_the_full_cell": 3, "molecules_per_nm2": 2.0, "note": "The layer is taken as given here, whether or not it would form and last at a process's temperature."}, "notation": "A star marks what is bound to the surface, and an inhibitor's group is written as its formula in square brackets.", "series": [{"series": "Selective deposition: Mo(cht)(CO)₃ [tricarbonyl(cycloheptatriene)molybdenum] on a layer of SiMe₃(NMe₂) [(dimethylamino)trimethylsilane] on each surface", "what_changes": "the surface"}, {"series": "Selective deposition: each precursor on a layer of SiMe₃(NMe₂) [(dimethylamino)trimethylsilane] on bare Mo(110)", "what_changes": "the precursor"}, {"series": "Selective deposition: Mo(cht)(CO)₃ [tricarbonyl(cycloheptatriene)molybdenum] on a layer of each inhibitor on bare Mo(110)", "what_changes": "the inhibitor"}], "method": {"slab": "The slab was cut from the bulk crystal, with 4 atomic layers. The lowest 2 are held at the bulk's places. Its pattern was then repeated in a wider cell. Learned potentials proposed the layer's packing. For this record DFT relaxed all but the 44 held atoms of the slab's 151 (Mo₈₈Si₃C₁₅H₄₂N₃), in a periodic cell of 12.96 by 13.34 Å at 117° (1.54 nm²) that is 30 Å high. Those atoms and that height are the full layer's.", "dft": "Plane-wave PAW DFT, with a cutoff of 540 eV (around which the plane waves fade out), a 2×2 mesh of k-points shifted from Γ by 0.5 and 0.5 of a step, Gaussian smearing of 0.2 eV and a dipole correction. Each gas is one molecule in a box, at the same cutoff. Structures were converged on r²SCAN+rVV10's own forces, to 0.05 eV/Å, or at worst 0.1, unless a doubt says otherwise, by our optimiser, in which a learned potential only chooses the next point. Each energy is then a single point with a search for lower electronic states, magnetic ones included. The values in optB88-vdW and rev-vdW-DF2 are such single points on r²SCAN+rVV10's structures, and not those methods' own minima or saddles.", "search": "The structures were proposed by the potential PET-MAD (PET-MAD-S 1.6, learned from r²SCAN without spin), with D3(BJ) added. For binding, the whole precursor was dropped on the layer from up to 32 starts, and the lowest were briefly annealed with the layer. A reaction's own start counts as bound too, unless the potential's way in to it has a hump that would hinder it. A lower start behind such a hump is noted, or listed as a reaction if it binds by over 1.8 eV. Each search's energies count from the lowest, in DFT, of a few forms of the layer alone, among them any lower one that it had itself made. These reactions were searched, unless a note says otherwise: the sort that is fastest on the clean face and up to two others, at the roomiest places that the layer leaves, and the likeliest of a few sorts of attack on the inhibitor. For each, the precursor was lowered into the layer from up to 32 starts, held with its bonds half made, and annealed. The lowest structures were climbed to saddles, or scanned along those bonds. Where the top was low, the precursor was also drawn back out by stages, to look for a higher point on its way in. DFT then converged the best path's top and its products, but didn't follow the path between them. A saddle has a negative curvature in DFT along the reacting bonds, and may have soft unstable motions besides. Where none was reached, the top is a structure that springs held, without the springs' energy, which can lie above or below the true saddle. Where the way in has a top too, the values are for the one whose free energy at 500 K is estimated to be higher, and each rate takes whichever is higher by its own method and temperature. A second learned potential also annealed some of the best structures, and its structure is used where DFT found that clearly lower. A lower pose or path, or another reaction altogether, may exist.", "states": "All of these are r²SCAN+rVV10's, unless a key names another method. An atom's number is its place in the cell, and a bonded neighbour is any atom within about 1.3 times the sum of the covalent radii, which at a saddle can be a mere contact. Energies count from the surface before the step, with any arriving gas far away. The dipole is the whole cell's, and is positive where its positive end is on top. The room above a site is the mean distance to the inhibitors' nearest heavy atom from points 1.5, 3 and 4.5 Å above it, each counted up to 6 Å. Positions are those of the precursor and the atoms that hold it, with the vacuum along +z.", "rates": "Rates are by transition-state theory, from each named method's energies on r²SCAN+rVV10's structures, with a value for each temperature. The spread is the range of the methods' logarithms. rev-vdW-DF2 and optB88-vdW are close kin, so their agreement shows little. Gases are ideal, with their translation, rigid rotation, symmetry number and spin. Estimated vibrations come from a rule of ours, which turns a gas's rigid motions into soft vibrations and is fitted to calculated ones, so their prefactors are only typical ones. On 919 calculated states, most of them outside that fit, it misses the free energy's thermal part by 12% on average (about 13-fold in a rate at 280 °C), and by far more with bulky ligands, so it's shifted to match a like calculated state where there is one. For a bulky precursor that is bonded or reacting on an insulator's layer, that shift instead comes from fits of ours to how tightly its structure is held, made on about 4,000 calculated states. With each face left out in turn, they miss those states' thermal part by 5% on average (about threefold in a rate at 250 °C). They're less sure in the most crowded states, and at a top that is no saddle. On a conductor's layer the same fits are used, and are less sure, since they were made on insulators. They're corrected there by half of their mean miss on the clean face, for that precursor or else for others. Every site is taken to cover 0.2 nm², to match the calculated one, to ignore its neighbours and to trap each molecule that strikes it while it's empty. Desorption follows from that by detailed balance. “At once” marks a constant over kT/h, about 10¹³ s⁻¹, where this theory fails and no spread is given. A reaction's rate is how fast an unreacted site is converted for good, if that were its only reaction. A product can fall back until its by-product leaves, or until a further step uses it up, which is assumed to take a second. Only the time that a site spends unreacted is counted, so a rate can exceed that step's. The rate includes the wait for a molecule, so it can't exceed the collisions, and methods that all reach that limit may still differ on the barrier. Tunnelling, other conformers and a weakly bound molecule's free gliding are left out, so the spread isn't the whole error. These are single steps on an ideal face, and not rates of growth."}, "known_errors": ["This method's transition states missed our check against measurements: r²SCAN+rVV10 put 18 of 19, mostly of small molecules on silicon and metals, lower against the gas than experiments do, and was off by 0.38 eV on average (76% of their mean size, or 3.7 decades in a rate at 250 °C), and rev-vdW-DF2 by 0.30 eV (59%). A second check judged r²SCAN+rVV10's mean errors by pass marks that we fixed beforehand. Its measurements are mostly of small molecules, and its desorptions mostly of weakly bound ones, near 200 K. The 55 free-energy barriers to desorption from metals were 22% off, mostly too high, which passes, but is no better than guessing one value for all (rev-vdW-DF2 was 30% off, mostly too low, and misses). Without Au and Ag r²SCAN+rVV10's error is 32%, which would miss. The 31 on bare oxides and graphite were 18% off, which passes (rev-vdW-DF2 was 29% off, and misses). The 20 prefactors of desorption were 1.5 decades off, mostly too high, which only just passes, but is no better than guessing one value for all. The 16 free-energy barriers to a first reaction on metals were 26% off, mostly too low, which misses (rev-vdW-DF2 was 26% off, mostly too low, and misses). The 14 free-energy barriers to a layer's decomposition on metals were 51% off, mostly too high, which misses, and is no better than guessing one value for all (rev-vdW-DF2 was 50% off, and misses). The worst was four times too high, in a perfect layer that left its fragments no free site, and 3 more layers gave no value. The 10 chances that a precursor reacts at a collision were 4.2 decades off, too high in 8, which misses, and is no better than guessing one value for all (rev-vdW-DF2 was 4.0 decades off, too high in 8, and misses). About half of those references are our estimates from the dose that saturates a face, whereas the calculation is for its best site. The 12 chances that H₂ or CH₄ reacts at a collision with a metal were 1.6 decades off, too high in 12, which passes (rev-vdW-DF2 was 1.0 decades off, too high in 10, and passes). The 43 full layers' densities were 27% off, which misses. On metals the outcome was right for 42 of 43 molecules that react on heating, and 18 of 27 that leave whole, which misses. Another 5 of its slowest cases hadn't ended. No rate was checked for a precursor of Mo, Ru or Hf, on a native oxide, or for any precursor on a layer.", "The layer is one packing in a small periodic cell, on an ideal slab, and a missing molecule repeats in every cell. A real layer has a range of gaps, and boundaries and dirt, and can spread aside to make room. A co-reactant can also change it, as by hydrolysing a silane's remaining ligands. So these numbers don't say whether a real film grows. No barrier in a layer has been checked against a measurement.", "Forty cases on layers were searched again, from another seed and with twice the effort. In r²SCAN+rVV10, 76 bound states moved by 0.06 eV on average (5% of the binding), and three were lower by 0.2 to 0.9 eV. 126 reactions' tops moved by 0.15 eV (13% of their mean distance from the gas's level): 12 were lower by 0.2 to 1.3 eV, and 14 higher by 0.2 to 1.0. So the fastest rate at 250 °C moved over a hundredfold on 17 of 75 faces. Both searches share their potentials and their rules for sites, and can miss the same path.", "Outside the rates, energies are electronic ones, extrapolated to no smearing, with no zero-point, thermal or entropy terms and no spin–orbit coupling. They hold for this slab and coverage, and the slab's size wasn't varied for this case.", "These are calculated steps on ideal slabs, and no forecast of whether or where a film grows, even where the methods agree. A rule that we built on such steps called 22 of 50 published cases of selective deposition rightly (44%), where always saying “no selectivity” gets 25."], "on_the_full_layer": {"the_layer_alone": {"room_above_the_roomiest_site_Å": 2.6, "work_function_eV": 2.84, "dipole_e_Å": 1.72}, "binding": {"value": {"quantity": "adsorption energy of the whole precursor, which is negative where it binds", "eV": {"r²SCAN+rVV10": -0.59, "optB88-vdW": -0.74, "rev-vdW-DF2": -0.5}, "agreement": "The slab's 3 methods with dispersion agree on the sign, and span 0.24 eV, or 41% of r²SCAN+rVV10's value."}, "held_by": "no bond or hydrogen bond, going by distances", "shortest_distances_Å": {"its O to an inhibitor's H": 2.42}, "height_of_its_Mo_above_the_undisturbed_layer's_highest_heavy_atom_Å": 2.1, "bader_charge_of_the_bound_molecule_e": -0.22, "notes_on_the_results": {"doubts": ["The whole precursor binds more strongly once it has entered between the inhibitors, which is listed as a reaction."]}}, "reactions": [{"sort": "scission of its Mo–CO bond", "equation": "Mo(cht)(CO)₃ → Mo(cht)(CO)₂* + CO*", "outcome": "Its products didn't keep their bonds as DFT relaxed them."}, {"sort": "the whole precursor's entry between the inhibitors, to bind there", "equation": "Mo(cht)(CO)₃ → Mo(cht)(CO)₃*, between the inhibitors"}], "not_searched": ["No attack on the inhibitor was searched, since none of the usual sorts suits it and this precursor."], "rates": {"celsius": [150, 250, 350], "gas_pressure_Pa": 10, "log10_collisions_with_a_site_per_second": [4.2, 4.1, 4.1], "the_whole_molecule": {"vibrations": "estimated", "entropy_of_adsorption_J_per_mol_K_at_250_C_and_1_bar": -192, "desorption": {"log10_rate_constant_per_second": {"r²SCAN+rVV10": [12.2, "at once", "at once"], "rev-vdW-DF2": ["at once", "at once", "at once"], "optB88-vdW": [10.5, 11.9, 12.9]}}, "log10_share_of_sites_taken_if_it_did_not_react": {"r²SCAN+rVV10": [-8.0, -9.2, -9.9], "rev-vdW-DF2": [-9.2, -10.1, -10.7], "optB88-vdW": [-6.3, -7.8, -8.8], "spread": [2.9, 2.3, 1.9]}}, "reactions": [{"equation": "Mo(cht)(CO)₃ → Mo(cht)(CO)₃*, between the inhibitors"}]}}, "on_the_layer_with_one_molecule_missing": {"the_layer_alone": {"room_above_the_roomiest_site_Å": 4.4, "work_function_eV": 3.23, "dipole_e_Å": 1.4}, "binding": {"doubts": ["Some of these results are doubtful; see the notes after them."], "value": {"quantity": "adsorption energy of the whole precursor, which is negative where it binds", "eV": {"r²SCAN+rVV10": -5.81, "optB88-vdW": -5.01, "rev-vdW-DF2": -5.18}, "agreement": "The slab's 3 methods with dispersion agree on the sign, and span 0.80 eV, or 14% of r²SCAN+rVV10's value."}, "held_by": "bonding of its Mo to the face's Mo, bonding of its C to the face's Mo and bonding of its O to the face's Mo", "shortest_distances_Å": {"its C to the face's Mo": 2.01, "its Mo to the face's Mo": 2.61}, "height_of_its_Mo_above_the_undisturbed_layer's_highest_heavy_atom_Å": -2.5, "bader_charge_of_the_bound_molecule_e": -3.45, "notes_on_the_results": {"doubts": ["It counts as whole here, but has taken so much charge from the surface that it has all but reacted."]}}, "reactions": [{"sort": "scission of its Mo–CO bond", "equation": "Mo(cht)(CO)₃ → Mo(cht)(CO)₂* + CO*"}, {"sort": "the reaction of a pose as DFT relaxed it", "equation": "Mo(cht)(CO)₃ → its products* (Mo–C parted)"}], "not_searched": ["No further reaction was searched, since in the learned potential the precursor reacts freely with the face itself."], "note_on_the_rates": "The bound precursor hardly leaves at these temperatures, so its metal is taken up however slowly it then reacts.", "rates": {"celsius": [150, 250, 350], "gas_pressure_Pa": 10, "log10_collisions_with_a_site_per_second": [4.2, 4.1, 4.1], "the_whole_molecule": {"vibrations": "estimated", "entropy_of_adsorption_J_per_mol_K_at_250_C_and_1_bar": -254, "desorption": {"log10_prefactor_per_second_at_250_C": 21.2, "arrhenius_activation_energy_eV_at_250_C": {"r²SCAN+rVV10": 5.79, "rev-vdW-DF2": 5.16, "optB88-vdW": 4.99}, "log10_rate_constant_per_second": {"r²SCAN+rVV10": [-47.8, -34.6, -25.6], "rev-vdW-DF2": [-40.3, -28.5, -20.6], "optB88-vdW": [-38.3, -26.9, -19.2], "spread": [9.5, 7.7, 6.4]}}, "log10_share_of_sites_taken_if_it_did_not_react": {"r²SCAN+rVV10": [0.0, 0.0, 0.0], "rev-vdW-DF2": [0.0, 0.0, 0.0], "optB88-vdW": [0.0, 0.0, 0.0], "spread": [0.0, 0.0, 0.0]}}, "reactions": [{"equation": "Mo(cht)(CO)₃ → Mo(cht)(CO)₂* + CO*"}, {"equation": "Mo(cht)(CO)₃ → its products* (Mo–C parted)"}]}}, "run_times": ["annealing of the layer with the learned potential PET-MAD and D3(BJ), 2 runs (130 to 151 atoms): 316 to 1,218 s each on 16 vCPUs (AMD EPYC, Intel Xeon).", "search for the precursor's poses on the layer with the learned potential PET-MAD and D3(BJ), 2 runs (152 to 173 atoms): 736 to 1,074 s each on 16 vCPUs (Intel Xeon).", "search for the precursor's reaction in the layer with the learned potential PET-MAD and D3(BJ), 2 runs (152 to 173 atoms): 2,511 to 4,273 s each on 16 vCPUs (Intel Xeon).", "r²SCAN+rVV10 relaxation of a molecule in the DFT code, with the learned potential PET-MAD choosing the steps (22 atoms): 38 s on 16 vCPUs (AMD EPYC).", "r²SCAN+rVV10 single point of a molecule in the DFT code, with a search for lower electronic states (22 atoms): 77 s on 16 vCPUs (AMD EPYC).", "r²SCAN+rVV10 relaxation, with the learned potential PET-MAD choosing the steps, 11 runs (130 to 173 atoms): 107 to 2,868 s each on 16 vCPUs (AMD EPYC, Intel Xeon).", "anneals by molecular dynamics, and relaxations with a learned potential, and not DFT, 3 runs (152 to 173 atoms): 158 to 186 s each on one shared H100.", "r²SCAN+rVV10 single point, with a search for lower electronic states, 9 runs (130 to 173 atoms): 965 to 3,759 s each on 16 vCPUs (AMD EPYC, Intel Xeon).", "r²SCAN+rVV10 held relaxation, with the learned potential PET-MAD choosing the steps (173 atoms): 3,824 s on 16 vCPUs (Intel Xeon).", "rev-vdW-DF2 single point, with a search for lower electronic states, 9 runs (130 to 173 atoms): 433 to 2,169 s each on 16 vCPUs (AMD EPYC, Intel Xeon).", "optB88-vdW single point, with a search for lower electronic states, 9 runs (130 to 173 atoms): 443 to 2,694 s each on 16 vCPUs (AMD EPYC, Intel Xeon).", "rev-vdW-DF2 single point of a molecule in the DFT code, with a search for lower electronic states (22 atoms): 23 s on 16 vCPUs (AMD EPYC).", "optB88-vdW single point of a molecule in the DFT code, with a search for lower electronic states (22 atoms): 21 s on 16 vCPUs (AMD EPYC).", "r²SCAN+rVV10 search for a saddle in the DFT code, with the learned potential PET-MAD choosing the steps, 2 runs (152 atoms): 1,543 to 1,879 s each on 16 vCPUs (AMD EPYC)."]}